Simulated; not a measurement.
{"formula": "NbMoCo6", "space_group": "Pmm2", "property": "plasma frequency and Fermi velocity", "method": {"name": "r²SCAN", "program": "The DFT code and BoltzTraP2 26.3.1", "known_error": "In our tests on 28 metals, its plasma frequencies missed the measured ones by 13% in the median and were mostly too high, most of all in the magnets Fe and FeSn, at 1.7 and 2.6 times the measured."}, "notes": ["BoltzTraP2 interpolated the bands from 476 irreducible k-points. The sums over the Fermi surface are at 300 K, without spin–orbit coupling. The plasma frequency is Drude's, unscreened. All electrons are taken to have one mean free path λ, which isn't calculated. Correlations that make electrons heavier are left out.", "These are the figures of the magnetic order that is given, and can change much with that order.", "The remaining notes are on the crystal's structure and ground state.", "r²SCAN puts the magnetic metals Cr, Fe and Co too low in energy beside many of their compounds, so one that has been made can seem unstable, most of all where that element is among its competing phases.", "r²SCAN can give a metal moments that are too large, or that the real one lacks, and can choose the wrong order."], "structure": {"cell": {"a": 4.176, "b": 5.06, "c": 4.598}, "sites": [["Nb", "1a", 0, 0, 0], ["Mo", "1d", 0.5, 0.5, 0.2557], ["Co", "1b", 0, 0.5, 0.947], ["Co", "1c", 0.5, 0, 0.321], ["Co", "2g", 0, 0.2644, 0.4782], ["Co", "2h", 0.5, 0.2452, 0.7787]], "relaxed_in": "r²SCAN", "starting_structure": "a calculated one from the Open Quantum Materials Database"}, "values": {"plasma_frequency_eV": 2.63, "rms_fermi_velocity_1e5_m_per_s": 2.46, "resistivity_times_mean_free_path_1e-16_ohm_m2": 18.9, "lowest_plasma_frequency_eV": 1.9, "highest_plasma_frequency_eV": 3.41, "resistivity_times_mean_free_path_along_best_axis_1e-16_ohm_m2": 11.3, "resistivity_times_mean_free_path_along_worst_axis_1e-16_ohm_m2": 44.9}, "ground_state": {"method": "r²SCAN", "program": "dft", "energy_above_hull_meV_per_atom": 84, "magnetic_order": "antiferromagnetic"}, "notes_on_the_results": {"notes": ["The plasma frequency is 3.41 eV along b, 2.34 along a and 1.90 along c, with a root mean square of 2.63. On their own k-mesh, these sums have 0.53 states per eV and atom at the Fermi level.", "The resistivity times λ is 11.3 × 10⁻¹⁶ Ω m² along b, 21.0 along a and 44.9 along c, with a harmonic mean of 18.9."]}, "run_times": {"this_property": ["r²SCAN single point with band energies, 6 runs (16 atoms, 448 k-points, spin-polarised): from 46 s (bands at 80 k-points) to 98 s (bands at 320 k-points) on 16 vCPUs (AMD EPYC), summing to 7.4 min.", "BoltzTraP2, band interpolation and Boltzmann transport, 3 runs (16 atoms, 22 bands): from 6 s (80 irreducible k-points) to 8 s (476 irreducible k-points) on 4 vCPUs (Intel Xeon), summing to 20 s.", "Together these used 2.0 vCPU-hours."]}}